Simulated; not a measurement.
{"formula": "Sr2InGa2", "space_group": "C2/m", "property": "surface energy and work function", "of": {"face": "(2 0 -1)", "termination": "Sr, with SrGa at 0.21 Å beneath it as cut"}, "method": {"name": "r²SCAN on a slab", "program": "dft", "known_error": "In our r²SCAN tests, work functions were 0.2 eV too low on average and up to 0.7 (37 faces of 16 crystals), and five elements' mean surface energies within 21% of measurement; compounds' are untested."}, "notes": ["The surface stress is rough: in our test on one face of a metal, it went from 0.8 to 1.9 N/m with the mesh and the thickness.", "The cut breaks 12.4 Sr–Ga (3.42 to 3.54 Å), 12.4 Sr–Sr (4.10 to 4.13 Å), 4.1 Sr–In (3.47 Å) and 2.1 Ga–Ga (2.72 Å) bonds per nm², for the two new faces together.", "The slab is bare and stoichiometric. A learned potential (PET-OMat) chose its cut and starting positions, from which r²SCAN relaxed it. A reconstruction may have been missed, and no other thickness was tried."], "values": {"surface_energy_J_per_m2": 0.52, "work_function_eV": 2.53, "tensile_surface_stress_averaged_over_directions_N_per_m": 0.5, "outer_atoms_move_out_from_slab_middle_A": {"Sr": -0.01}}, "structure": {"cell": {"a": 11.665, "b": 4.756, "c": 11.616, "beta": 118.5}, "sites": [["Sr", "4i", 0.0058, 0, 0.3262], ["Sr", "4i", 0.1892, 0, 0.1061], ["In", "4i", 0.2793, 0, 0.65], ["Ga", "4i", 0.3682, 0, 0.4504], ["Ga", "4i", 0.4819, 0, 0.1042]], "relaxed_in": "r²SCAN", "starting_structure": "a calculated one from the Alexandria database", "slab": {"atoms": 30, "thickness_A": 17.5, "surface_cell": {"a": 4.76, "b": 10.49, "gamma": 76.9}}}, "ground_state": {"method": "r²SCAN", "program": "dft", "energy_above_hull_meV_per_atom": 54, "magnetic_order": "none"}, "run_times": {"this_property": ["The learned potential PET-OMat, first guess at the structure, which DFT may not use (10 atoms): 12 s on 4 vCPUs (AMD EPYC).", "The learned potential PET-OMat, screening and relaxations of candidate slabs, 3 runs (at most 112 atoms): from 30 s (1 face) to 4.5 min (14 faces) on 16 vCPUs (AMD EPYC), summing to 6.1 min.", "r²SCAN relaxation in a fixed cell, 3 runs (cell with vacuum): from 30 s (20 atoms, 64 k-points, 5 steps) to 60 s (50 atoms, 16 k-points, 6 steps) on 16 vCPUs (AMD EPYC), summing to 2.2 min.", "r²SCAN single point, 6 runs: from 32 s (10 atoms, 864 k-points) to 1.9 min (20 atoms, 144 k-points, cell with vacuum) on 16 vCPUs, summing to 5.3 min.", "Together these used 3.7 vCPU-hours.", "These runs were for 3 cuts of its faces together."]}}